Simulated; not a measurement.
{"material": "amorphous Al₄₃Si₃₈Zr₁₀B₉ oxynitride with 16% N", "nominal_atomic_percent": {"Al": 16.47, "B": 3.45, "N": 9.87, "O": 51.83, "Si": 14.55, "Zr": 3.83}, "how_its_cells_were_made": "The learned potential PET-MAD-S 1.6 cooled 6 melts of about 100 atoms (starting temperature 4000 to 4500 K) at 110 to 120 K/ps, with its pressure corrected to DFT's, to 45% of their starting temperature, and then to 300 K in a few ps. VASP, in r²SCAN+rVV10 without spin, then relaxed each glass's atoms and volume at 0 K. Springs kept the hot anions from pairing. So fast a quench leaves more disorder than a real glass has, and the composition may really crystallise or unmix.", "cell": "Number 6 of 6. One cell's values scatter about the glass's.", "atoms_in_the_cell": {"Al": 16, "B": 4, "N": 10, "O": 51, "Si": 15, "Zr": 3}, "structure": {"method": "A learned potential's quench, last relaxed in r²SCAN+rVV10 by our DFT code.", "cubic_cell_side_angstrom": 10.693, "positions_angstrom": {"Al": [[1.75, 4.46, 2.75], [5.13, 4.21, 7.16], [10.3, 4.83, 7.62], [4.31, 5.05, 4.09], [9.37, 3.93, 3.4], [2.1, 3.79, 5.95], [1.1, 2.51, 0.64], [7.11, 3.95, 5.53], [4.99, 7.33, 6.31], [4.9, 8.19, 3.74], [1.73, 0.64, 6.25], [10.03, 2.48, 5.66], [7.39, 6.14, 7.56], [1.02, 1.42, 3.05], [3.13, 3.43, 8.89], [10.05, 0.17, 10.66]], "B": [[3.01, 9.99, 2.31], [6.76, 4.65, 2.9], [5.65, 9.62, 6.42], [7.88, 4.03, 0.76]], "N": [[7.24, 7.5, 8.76], [5.04, 9.01, 7.65], [8.94, 10.13, 9.31], [0.35, 7.92, 9.16], [1.9, 10.49, 3.05], [0.68, 10.14, 5.32], [0.3, 0.58, 7.49], [3.61, 8.66, 2.59], [1.13, 7.78, 3.55], [7.9, 4.03, 2.22]], "O": [[6.75, 2.26, 5.67], [9.12, 9.15, 6.59], [0.14, 4.91, 3.47], [4.33, 6.75, 4.75], [7.08, 1.47, 9.31], [3.52, 4.95, 9.73], [0.78, 4.26, 0.91], [7.31, 0.42, 3.88], [1.22, 2.24, 5.46], [6.59, 7.78, 3.45], [10.05, 2.15, 3.67], [6.28, 9.7, 10.08], [9.91, 3.03, 7.46], [10.69, 9.4, 0.66], [6.66, 10.49, 6.46], [7.26, 5.3, 4.12], [3.84, 0.17, 9.35], [1.91, 2.72, 2.34], [4.67, 7.5, 9.8], [2.66, 6.78, 8.11], [0.25, 5.0, 9.2], [5.09, 9.04, 5.32], [0.71, 4.87, 6.22], [3.5, 0.07, 1.27], [2.69, 2.23, 10.45], [9.92, 9.82, 3.24], [1.9, 7.63, 0.81], [5.31, 4.32, 5.4], [8.22, 0.46, 0.77], [9.02, 7.12, 4.52], [4.96, 6.05, 7.65], [2.73, 4.29, 4.37], [3.41, 0.47, 6.73], [8.9, 3.77, 5.12], [5.02, 3.08, 8.7], [0.02, 1.22, 1.48], [6.77, 3.78, 10.68], [10.67, 1.8, 9.92], [5.17, 1.77, 0.3], [1.64, 2.77, 8.18], [3.38, 3.96, 7.12], [0.77, 7.57, 6.54], [9.0, 0.92, 5.81], [10.2, 6.64, 0.59], [6.96, 4.47, 7.25], [9.14, 6.11, 7.37], [2.3, 9.26, 7.95], [2.83, 5.89, 2.51], [5.45, 4.7, 2.73], [9.0, 4.34, 0.05], [6.79, 7.0, 6.01]], "Si": [[10.42, 5.14, 0.0], [6.04, 2.58, 9.89], [7.55, 0.05, 9.96], [0.45, 7.95, 0.15], [10.09, 10.39, 6.37], [1.49, 7.86, 7.96], [3.78, 1.01, 0.04], [0.78, 9.44, 3.79], [2.39, 7.46, 2.37], [3.91, 6.3, 8.99], [7.35, 0.85, 5.43], [7.44, 6.93, 4.48], [3.64, 10.12, 7.94], [0.24, 2.01, 8.33], [5.9, 8.4, 9.16]], "Zr": [[8.86, 0.59, 2.67], [0.17, 6.55, 4.94], [9.14, 8.32, 8.39]]}}, "density": {"method": "The volume that VASP's r²SCAN+rVV10 gave after the learned potential's quench.", "known_error": "It was 4% from the measured density (root mean square) in 45 oxide glasses and dense films.", "g_per_cm3": 2.89}, "thermal_conductivity": {"method": "Calculated by the harmonic theory of Allen and Feldman, in r²SCAN+rVV10 without spin, by our plane-wave PAW DFT code. That relaxed the cell's atoms again at its volume, to 0.003 eV/Å, and found its force constants by perturbation theory, at 500 eV and Γ. They were interpolated to 4×4×4 wavevectors, with the long-ranged forces of the Born charges. A mode's diffusivity sums its couplings to the others by the heat flux, and we gave that sum's delta function a Gaussian's standard deviation of 1.6 meV, which is four spacings of the lower half of the modes. The modes have Bose–Einstein statistics, and the structure is frozen at every temperature. Anharmonicity, the long free paths of sound waves, any electrons' heat and a film's interfaces are left out.", "known_error": "It usually reads low, and it failed its check on films. For about 55 bulk oxide glasses at room temperature, it gave a median 0.8 of the measured value, and 0.65 to 1.1 for eight in ten. About a quarter of those were measured as diffusivities, which we multiplied by our own heat capacities. For 19 oxide and nitride films the median was 0.8 too, but that range was 0.5 to 1.6, and it predicted the changes between one laboratory's films no better than assuming none. In–Zn and In–Ga–Zn oxides read 0.45 to 0.75, and no oxide of Hf or Zr could be checked. Other temperatures are nearly unchecked, and the cold values can be much lower still, as Si₃N₄'s was at 100 K.", "at_300_k_w_per_m_k": 0.985, "along_x_y_and_z_at_300_k_w_per_m_k": [1.05, 0.984, 0.923], "by_temperature_w_per_m_k": {"100 K": 0.417, "150 K": 0.626, "200 K": 0.783, "250 K": 0.899, "300 K": 0.985, "400 K": 1.1, "500 K": 1.17, "600 K": 1.21}}, "dielectric_response": {"method": "Perturbation theory in r²SCAN+rVV10 by our DFT code, on a shifted 2×2×2 mesh, with the ions' part from the harmonic modes at Γ. One soft mode can dominate that part in a cell.", "known_error": "These weren't themselves checked against measurements. In 356 oxide cells both constants were a median 2% above those of a method in VASP, whose static constant erred by about 25% against measured oxides. That one was 1.6 to 1.8 times too high for five of nine films with much La or Zr, and only 0.4 to 0.6 of the four highest measured constants, those of Nb₂O₅, SrTa₂O₆, LaLuO₃ and a bismuth borate.", "electronic_dielectric_constant": 2.83, "static_dielectric_constant": 7.22, "mean_born_charges_e": {"Al": 2.77, "B": 2.2, "N": -2.16, "O": -1.83, "Si": 3.27, "Zr": 4.24}}, "run_times": ["r²SCAN+rVV10 relaxation, perturbation theory with a field and Allen–Feldman sums in our DFT code (99 atoms): 391 s on 16 vCPUs (AMD EPYC)."]}